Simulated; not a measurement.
{"formula": "Cs3Sc2PaSe6", "space_group": "C2/m", "property": "magnetic ground state among collinear orders", "method": {"name": "r²SCAN+rVV10", "program": "dft", "known_error": "On compounds of Ce, Yb and the actinides in our tests, it told rightly whether a magnet has a net moment or is an antiferromagnet in 29 of 41, and gave moments to 30 of 43 that have no magnetic order. Its competing phases and elements may have used any of our builds. Put on one zero, their energies agreed within 0.13 meV per atom in nine of ten, but about one magnetic run in fifty ended in another state."}, "notes": ["The moments are spins alone, and a site's is that within a sphere whose radius is about 0.4 of its atom's shortest bond.", "The values with spin–orbit coupling rest on a further run, with no atom moved and the spins started along c. All the others leave it out.", "Few compounds of Pa have been made, so a missing competing phase is likelier than usual.", "A partly filled 5f shell has several states in r²SCAN, and a calculation can end in one that is up to 0.1 eV per atom above the lowest, with another gap and another ranking of the magnetic orders.", "The moments on protactinium are the spins alone, without the orbital moment, which opposes the spin and is usually as large or larger. The real moments on protactinium, and their order, may be quite different, or they may vanish.", "r²SCAN puts the filled 5f levels of protactinium too high and the empty ones too low, which can close a gap.", "r²SCAN+rVV10 can give a metal moments that are too large, or that the real one lacks, and can choose the wrong order."], "caution": "Some of these results are doubtful; see the notes after them.", "structure": {"cell": {"a": 7.079, "b": 12.264, "c": 8.642, "beta": 105.87}, "sites": [["Cs", "2a", 0, 0, 0], ["Cs", "4g", 0, 0.3355, 0], ["Sc", "4h", 0, 0.1668, 0.5], ["Pa", "2d", 0, 0.5, 0.5], ["Se", "4i", 0.2157, 0, 0.6823], ["Se", "8j", 0.2337, 0.3275, 0.6833]], "relaxed_in": "r²SCAN+rVV10", "starting_structure": "a calculated one from the Alexandria database"}, "values": {"magnetic_order": "antiferromagnetic", "kind_of_order_is_decided_in_this_method": true, "net_moment_μB_per_formula_unit": 0.0, "site_moments_μB": {"Sc": [0.12, -0.12], "Pa": [1.07, -1.07]}, "with_spin_orbit": {"sizes_of_spin_moments_μB": {"Pa": 0.95}}, "without_it_on_the_same_k_points": {"sizes_of_spin_moments_μB": {"Pa": 1.06}}, "list_of_orders": [{"order": "the ground state's order (spins opposed in none of the Pa–Pa pairs at 7.08 Å and all at 8.64 Å)", "energy_meV_per_magnetic_atom": -5.1}, {"order": "parallel spins", "energy_meV_per_magnetic_atom": 0}, {"order": "spins opposed in 2/3 of the Pa–Pa pairs at 7.08 Å and all at 8.64 Å", "energy_meV_per_magnetic_atom": 6.4}, {"order": "spins opposed in 2/3 of the Pa–Pa pairs at 7.08 Å and none at 8.64 Å", "energy_meV_per_magnetic_atom": 6.5}]}, "ground_state": {"method": "r²SCAN+rVV10", "program": "dft", "energy_above_hull_meV_per_atom": 12}, "notes_on_the_results": {"notes": ["By their coarse meshes of k-points, the list's energies can be several meV off.", "Spins are parallel out to 7.08 Å, and opposed in all of the Pa–Pa pairs at 8.64 Å and in all at 9.56 Å. The spins form alternating (001) layers, 8.3 Å apart. With its spins parallel, the net moment is 1.51 μB per formula unit, which counts the spin outside the spheres too.", "This is the lowest state found from seven collinear starts. The list's distances and energies, per Pa, are from rougher runs with fewer k-points, on the structure relaxed from parallel spins. With the full k-points, and relaxed only where that promised a gain, this state lies 4.7 meV per Pa below parallel spins. Relaxing this order promised next to no gain, so its structure is the one to which the parallel start relaxed. The list leaves out the state without moments, which lies at +401."]}}